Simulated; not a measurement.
{"formula": "Ca4Al2Si2O11", "space_group": "C2", "property": "point defect", "of": {"defect": "Si vacancy"}, "method": {"name": "r²SCAN supercell at one k-point, searched from several starting structures in PBEsol, corrected for its size, and set against HSE06's band edges", "program": "VASP 6.6.1, with our DFT code for the band edges and the permittivity, and pydefect 0.10.1 for the correction"}, "notes": ["Charges from +4 to −4 were calculated, in a supercell of 76 atoms whose images lie 10.4 Å apart. There, at one mean-value k-point, away from Γ, VASP relaxed 80 defect structures with PBEsol, and then, with r²SCAN, the best at each charge that the defect held. A relaxation stops, often at its first step in the second functional, once it is predicted to gain under 4 meV more in the first or 8 meV in the second, and that gain is counted. One that runs out of steps may have up to 50 meV left. The size correction (after Kumagai and Oba) uses a static permittivity of 11.6 to 19.1 by axis.", "Each charge's spin was chosen at a k-point that splits degenerate levels, and in PBEsol unless another came close there, so a higher one may be the true one. Only the nearest neighbours are listed, so longer bonds may be left out.", "The remaining notes are on the crystal's structure and ground state.", "The gap in r²SCAN is typically 20 to 30% too narrow, by our tests."], "caution": "Some of these results are doubtful; see the notes after them.", "values": {"stable_charges": null, "transition_levels": null, "formation_energy_with_fermi_level_at_valence_band_top_eV": null, "formation_energy_with_fermi_level_in_mid_gap_eV": null}, "structure": {"cell": {"a": 9.146, "b": 5.206, "c": 9.125, "beta": 109.52}, "sites": [["Ca", "2a", 0, 0, 0], ["Ca", "2b", 0, 0.5685, 0.5], ["Ca", "4c", 0.2382, 0.5061, 0.2215], ["Al", "4c", 0.1277, 0.507, 0.8793], ["Si", "4c", 0.1095, 0.0157, 0.3389], ["O", "2a", 0, 0.5334, 0], ["O", "4c", 0.0163, 0.7931, 0.7535], ["O", "4c", 0.0203, 0.2893, 0.2812], ["O", "4c", 0.1662, 0.9541, 0.5193], ["O", "4c", 0.2249, 0.2251, 0.9906], ["O", "4c", 0.2483, 0.9957, 0.2622]], "relaxed_in": "r²SCAN", "starting_structure": "a calculated one from the Materials Cloud three-dimensional crystals database, as copied in the data set Massive Atomic Diversity"}, "ground_state": {"method": "r²SCAN", "program": "our DFT code", "energy_above_hull_meV_per_atom": 34, "magnetic_order": "none"}, "notes_on_the_results": {"notes": ["The band edges are HSE06's, by our DFT code, 6.6 eV apart. Aligned by the mean electrostatic potential, HSE06's valence-band top lies 0.82 eV below r²SCAN's, and its conduction-band bottom 0.19 eV above r²SCAN's, whose gap is 5.56 eV with the supercell's settings. Unless it is said below, a deep level stays put while those edges move, so its depth changes by that edge's shift.", "The defect's levels aren't settled, since at a charge of −2 a run didn't finish or didn't settle.", "The study goes on without counting those runs of the defect, so none of the numbers below is settled. As the Fermi level rises through the gap, the defect's charge goes from +3 to +2, then +1, then 0, then −1, then −3, then −4. (+3/+2) lies 0.52 eV above the valence-band top and 6.05 eV below the conduction-band bottom. (+2/+1) lies 0.94 eV above the valence-band top and 5.63 eV below the conduction-band bottom. (+1/0) lies 1.20 eV above the valence-band top and 5.37 eV below the conduction-band bottom. (0/−1) lies 1.64 eV above the valence-band top and 4.93 eV below the conduction-band bottom. (−1/−3) isn't settled: it comes out 1.85 eV above the valence-band top and 4.72 eV below the conduction-band bottom, but would move towards the trapped hole's level by as much as that one is too deep, divided by its change of charge. The crossing (−1/−4) doesn't depend on that, and lies 2.18 eV above the valence-band top. (−3/−4) lies 2.85 eV above the valence-band top and 3.72 eV below the conduction-band bottom: its hole traps itself on a single O (one with 1 Al and 4 Ca neighbours). That comes from the closed shell's own orbital, counted from the band edge, which avoids the self-interaction that spreads such a carrier. This level moves with that edge, so HSE06's shift is no part of its depth.", "At a charge of −4, one O atom nearby moves 1.0 Å away from the site, and then has 1 Si at 1.77 Å and 3 Ca at 2.29 to 2.37 Å. At a charge of −1, with one unpaired electron and 95% of the atoms' spin on two O, one O atom nearby moves 1.3 Å, and then has 1 O at 1.34 Å. At a charge of 0, with two unpaired electrons and 80% of the atoms' spin on two O, one O atom nearby moves 1.2 Å, and then has 1 O at 1.26 Å. At a charge of +1, with one unpaired electron and 66% of the atoms' spin on one O, one O atom nearby moves 1.7 Å, into the empty site, and then has 2 O at 1.43 Å. At a charge of +2, with two unpaired electrons and 91% of the atoms' spin on four O, one O atom nearby moves 1.9 Å, into the empty site, and then has 1 O at 1.33 Å, while one other O atom moves 1.3 Å, and 4 atoms have between them formed 2 O–O bonds of 1.33 to 1.37 Å. At a charge of −3 the defect has the trapped hole. 76% of its orbital is on one O, with 11% on another O nearby. The first O's bond to Al, of 1.79 Å, lengthens by 0.06 Å, and its 4 bonds to Ca, of 2.34 to 2.52 Å, lengthen by between 0.02 and 0.48 Å. The O moves 0.30 Å relative to those neighbours. A bond breaks between one O and one Si, which part from 1.97 to 2.54 Å.", "Formation energy, not settled: −0.07 eV with the Fermi level in mid-gap (2.22 eV at the valence-band top and −13.21 eV at the conduction-band bottom), under the conditions of growth that favour the defect most, with a chemical potential, counted from the element at 0 K, of −7.67 eV for Si, in equilibrium with O₂ gas at 1000 K and 1 bar, solid Ca₂SiO₄ from the Materials Project, solid Ca₂Al₂SiO₇ from the Materials Project and solid CaAl₂O₄ from the Materials Project. Under the conditions that favour it least, it costs 7.67 eV more. Where the energy is below zero, the defect would form until it had moved the Fermi level. These energies put the crystal 34 meV per atom above its competing phases of other formulas, so it is taken as level with them, which narrows the chemical potentials' range or fixes them.", "At a charge of −3 the defect can capture an electron from the conduction-band bottom, which frees 3.72 eV. Its luminescence isn't settled, since its levels aren't, so these numbers are only for information. The atoms then move, by 5.7 amu^½ Å in mass-weighted distance, and give 1.20 eV to phonons, so the emission peaks at 2.52 eV. Of that relaxation, 0.24 eV is the correction for the cell's size, mostly for the ions' polarisation beyond it. The motion and its forces are only those within the cell. By the forces that set off that motion, the phonons' mean energy is 61 meV, and so the Huang–Rhys factor is 20. That makes the band 0.64 eV wide at half its height in the cold, and 0.70 eV at 300 K. The two states' parabolas cross 1.3 eV up, which is the classical barrier to capture without light. Any error in HSE06's gap passes into these energies.", "At a charge of −2 at least one starting structure didn't settle, or rearranged the whole cell, and is left out. At a charge of −2 or above, the vacancy's holes can bond the anions around it in many ways. So further starting structures brought those anions together, or moved one towards the empty site. The most promising new structures, if any, were also relaxed in r²SCAN, and count where it finds them clearly lower. A still lower one isn't ruled out."], "on_the_method": {"known_error": "This sort of defect wasn't checked systematically, but donors' levels deeper than 0.1 eV were 0.4 eV from measured ones on average, and anion vacancies' 0.6 eV; formation energies were 0.5 eV off for Schottky and Frenkel pairs, nearly all in halides, and a like calculation of neutral oxygen vacancies was 0.8 eV off."}}, "run_times": {"this_property": ["Our DFT code, r²SCAN single point (19 atoms, 64 k-points): 16 s on 4 vCPUs (AMD EPYC).", "Our DFT code, HSE06 single point with band energies (19 atoms, 24 k-points, bands at 1 k-point): 52 s on 16 vCPUs (AMD EPYC).", "Our DFT code, r²SCAN single point with band energies (19 atoms, 98 k-points, bands at 4 k-points): 20 s on 4 vCPUs (AMD EPYC).", "Our DFT code, r²SCAN DFPT Γ-point phonons, permittivity and Born charges with their ground state (19 atoms, 64 k-points, further k-points of its own for the field's response): 36 s on 16 vCPUs (AMD EPYC).", "pydefect, finite-size charge corrections, 84 runs: 2 to 6 s each on 4 vCPUs, summing to 4.0 min.", "Its runs, timed or not, include those on the perfect crystal, and any on an element, but not those behind its hull of competing phases."]}}